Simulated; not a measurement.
{"material": "amorphous SiO₂/largely crystalline HfO₂ with an oxide layer of 75% Al and 25% Sr", "family": "dipole layers between amorphous silica and largely crystalline hafnia", "design": {"dopant": "Al", "codopant": "Sr", "share": 25}, "added_cations_1e14_per_cm2": {"Al": 5.44, "Sr": 1.81}, "method": "Learned potentials made this structure. NEP89 quenched the two films, and PET-MAD relaxed them, and then, with every mass set to 25 u, melted the middle of the stack at 5000 K, held it at 3200 K for 4.5 ps, cooled it to 1400 K in 9 ps and then to 100 K, and relaxed it. r²SCAN at 500 eV (PAW, Γ point, dipole correction) then relaxed it for up to 12 steps, towards 0.12 eV/Å. Atoms tagged 0 stayed where the potentials put them, and those tagged 2 moved as one body. The undoped stacks' and crystalline oxides' values were calculated beforehand in the DFT code, with the same PAW files. A threshold shift is the vacuum step of a blank, which is the same stack with a layer of HfO₂, less this stack's.", "check_against_measurements": "This method missed its check: for six elements, differences between mean shifts were 0.32 V off, where 0.25 was allowed and predicting no change gives 0.44. That supports a large change's direction, and not its size. The other quantities are unchecked. Measured with Al alone, in other stacks: +40 mV for each 10¹⁴/cm² (Suarez-Segovia et al., IEEE Electron Device Letters), and +0.12 V for 0.56 nm of its oxide (Zheng et al., IEEE Transactions on Electron Devices, 2022). Measured with Sr alone, in other stacks: the most negative of five caps of unknown dose (Kirsch et al., Applied Physics Letters, 2008), whose shifts were 0.25 to 0.6 V in size (Sivasubramani et al., VLSI Symposium 2007).", "limits": "There is no silicon channel, gate metal or fixed charge, and the layer was put at the interface by hand. The potentials have no explicit long-range electrostatics. PET-MAD's energies favour large dipoles more than r²SCAN's do, so it probably exaggerates differences between layers. The slab's free faces can set its gap. The melt's height is fixed by an assumed volume for each oxide, which the added thickness mostly repeats.", "note": "This is one small glass. Its step scatters from glass to glass by 0.6 to 1.2 V, depending on the layer, so only the mean of many is a prediction. A state's shares are as the DFT code divides it among the atoms, and another division would give other shares.", "zero_of_the_shifts": "The blank only adds HfO₂ to HfO₂, which should shift nothing, yet its vacuum step lies 0.26 ± 0.05 V from that of the stack with no layer, for an unknown cause. So the zero of these shifts is unsure by about that much, and those from the blank were mostly more negative than the measured ones. This layer's mean shift is negative from the blank and positive from the stack with no layer, so the calculation doesn't show which way it moves a threshold.", "threshold_shift_of_all_cells_V": {"mean": -0.218, "standard_error": 0.081, "cells": 128, "mean_from_the_stack_with_no_layer": 0.046}, "r2SCAN": {"vacuum_step_hafnia_less_silica_eV": -1.809, "slab_gap_eV": 3.794, "highest_filled_state_shares": {"Si": 0.05, "O": 0.94, "Hf": 0.0, "Sr": 0.01, "Al": 0.0}, "lowest_empty_state_shares": {"Si": 0.0, "O": 0.39, "Hf": 0.61, "Sr": 0.0, "Al": 0.0}, "threshold_shift_V": -0.108, "largest_force_left_eV_per_angstrom": 0.08, "dopants": {"Al": {"effective_coordination_number": 3.75, "oxygen_bond_angstrom": 1.745, "share_of_its_oxygens_on_Si": 0.65, "share_of_its_oxygens_on_Hf": 0.4}, "Sr": {"effective_coordination_number": 5.62, "oxygen_bond_angstrom": 2.573, "share_of_its_oxygens_on_Si": 0.75, "share_of_its_oxygens_on_Hf": 0.25}}, "Si_O_Si_bridges": 39, "oxygens_on_one_Si": 19, "O_O_bonds": 0}, "structure_from_the_learned_potentials": {"cell_angstrom": [10.5, 10.5, 28.0], "elements": "Si Si O O Si O Si O O O O O Si O O O Si O O O O Si O O Si O O O O O Si O O O O O O Si O O Si O O O Si O O O O O O Si O Si O O O Si O Si Si O Si Si Si Si Si O Si O Si O O O O Hf O Hf O O Hf O O Hf Hf Hf O Hf Hf O Hf O O O O O O O O Hf Hf O O O Hf Hf O Hf O O O O O Hf O O Hf Hf O O O Hf O O O O O Hf O O O Hf Hf O O O O Hf Hf Hf O O O O Sr O O O O Sr O Al Al O O Al O O O Al Al Al O", "tags": "1110110010101001010011110011100110001110111001110010000001111010000001102221222211111211211112222121222122122211211222111121112111222122112121211111111111111111111", "positions_angstrom": [[8.718, 8.155, 11.282], [8.358, 4.114, 12.573], [9.306, 7.609, 9.858], [8.092, 8.083, 7.526], [0.288, 3.099, 8.769], [7.379, 7.443, 11.844], [3.524, 4.917, 7.551], [3.116, 3.634, 6.607], [5.685, 5.776, 12.875], [4.098, 6.416, 5.06], [1.71, 3.983, 11.325], [0.769, 2.7, 5.63], [0.067, 8.174, 13.854], [2.774, 8.664, 6.03], [2.64, 6.227, 7.193], [7.29, 1.119, 9.697], [5.498, 5.743, 5.692], [0.686, 4.668, 9.063], [1.29, 6.825, 5.104], [4.812, 10.078, 5.624], [6.19, 0.329, 12.308], [1.914, 5.042, 10.067], [9.955, 7.936, 12.352], [3.268, 1.155, 10.324], [6.309, 0.128, 5.818], [5.06, 5.32, 7.198], [3.95, 5.044, 17.012], [2.091, 6.528, 10.606], [3.283, 4.634, 9.173], [6.863, 2.955, 7.261], [2.055, 2.389, 6.587], [4.976, 1.828, 8.711], [6.01, 4.791, 15.647], [10.346, 6.828, 7.445], [1.585, 2.335, 8.145], [8.13, 5.674, 8.539], [1.258, 1.608, 12.361], [6.77, 0.006, 10.772], [5.5, 1.017, 14.933], [6.619, 6.899, 5.636], [0.514, 2.827, 11.641], [10.387, 2.44, 10.178], [6.079, 5.815, 10.273], [3.594, 10.123, 8.059], [2.75, 7.057, 5.799], [8.384, 4.884, 11.132], [6.777, 3.483, 9.566], [5.381, 10.0, 10.012], [6.418, 1.572, 5.059], [9.166, 7.465, 5.204], [8.135, 9.651, 11.015], [3.431, 10.082, 6.452], [10.021, 4.987, 5.693], [7.791, 7.989, 5.918], [2.642, 0.963, 6.089], [6.151, 4.342, 5.084], [6.517, 0.387, 7.403], [4.253, 5.529, 15.446], [2.301, 9.382, 11.461], [4.266, 0.459, 9.273], [5.07, 0.308, 13.534], [9.66, 3.036, 7.614], [7.384, 4.916, 9.798], [9.029, 7.041, 8.365], [10.364, 6.546, 5.834], [6.956, 3.012, 5.628], [6.589, 1.735, 8.288], [8.534, 3.008, 5.232], [9.867, 3.431, 6.039], [9.788, 3.316, 12.599], [5.935, 6.726, 11.629], [7.341, 9.453, 5.365], [6.037, 7.378, 22.935], [8.429, 9.126, 20.928], [3.229, 0.377, 22.883], [5.779, 3.952, 17.572], [5.708, 2.127, 21.124], [9.846, 0.374, 21.413], [6.036, 0.378, 22.935], [3.18, 9.128, 20.926], [0.529, 0.306, 17.671], [7.988, 7.325, 15.876], [1.848, 3.71, 18.924], [3.102, 2.074, 18.755], [0.411, 3.683, 17.462], [7.181, 9.126, 22.513], [1.915, 0.292, 19.097], [8.266, 2.126, 18.737], [4.595, 7.377, 21.408], [2.05, 9.3, 16.944], [3.313, 9.293, 18.651], [7.002, 2.374, 17.033], [6.597, 5.91, 17.859], [5.708, 5.626, 21.123], [3.179, 2.128, 20.926], [0.787, 0.374, 22.939], [3.179, 5.63, 20.926], [4.406, 9.378, 13.999], [8.477, 3.878, 22.887], [8.377, 5.548, 18.78], [1.932, 5.624, 22.513], [6.036, 3.878, 22.937], [0.457, 9.126, 21.125], [4.881, 7.084, 15.51], [7.182, 5.626, 22.514], [1.932, 2.125, 22.513], [4.377, 3.903, 19.246], [7.181, 2.126, 22.514], [0.787, 3.875, 22.941], [3.228, 3.877, 22.882], [2.742, 6.408, 15.174], [3.77, 7.35, 19.061], [8.429, 2.128, 20.929], [6.216, 7.743, 16.899], [7.053, 9.6, 16.232], [3.229, 7.378, 22.884], [9.845, 7.375, 21.414], [4.596, 3.878, 21.409], [4.456, 0.4, 19.172], [9.668, 3.918, 19.224], [7.157, 3.819, 19.082], [2.944, 5.477, 18.757], [0.457, 5.625, 21.127], [7.189, 0.426, 18.611], [1.026, 4.129, 15.59], [9.238, 5.056, 16.9], [0.456, 2.125, 21.128], [5.862, 0.681, 16.937], [1.346, 5.861, 17.564], [1.74, 1.901, 17.104], [0.789, 7.375, 22.938], [1.934, 9.124, 22.512], [9.845, 3.875, 21.414], [9.588, 9.382, 17.223], [8.478, 7.377, 22.888], [8.478, 0.376, 22.886], [6.674, 8.297, 18.71], [8.368, 9.207, 18.901], [4.596, 0.378, 21.41], [3.24, 8.488, 15.308], [5.707, 9.128, 21.123], [9.703, 0.387, 19.319], [8.429, 5.629, 20.928], [9.309, 7.334, 19.258], [2.769, 2.471, 14.862], [9.616, 9.308, 14.47], [3.781, 1.152, 12.963], [10.412, 6.731, 14.836], [8.274, 5.044, 13.935], [4.836, 3.262, 10.888], [9.757, 1.979, 17.335], [1.212, 5.849, 15.774], [2.984, 7.883, 11.191], [6.908, 3.345, 12.8], [4.646, 7.655, 11.434], [8.842, 5.866, 15.36], [4.432, 2.22, 17.212], [4.597, 9.262, 16.974], [4.139, 4.353, 14.283], [8.627, 9.003, 15.802], [6.068, 4.461, 13.919], [2.548, 0.542, 11.793], [1.62, 8.53, 14.07]]}, "structure_after_r2SCAN": {"cell_angstrom": [10.5, 10.5, 28.0], "elements": "Si Si O O Si O Si O O O O O Si O O O Si O O O O Si O O Si O O O O O Si O O O O O O Si O O Si O O O Si O O O O O O Si O Si O O O Si O Si Si O Si Si Si Si Si O Si O Si O O O O Hf O Hf O O Hf O O Hf Hf Hf O Hf Hf O Hf O O O O O O O O Hf Hf O O O Hf Hf O Hf O O O O O Hf O O Hf Hf O O O Hf O O O O O Hf O O O Hf Hf O O O O Hf Hf Hf O O O O Sr O O O O Sr O Al Al O O Al O O O Al Al Al O", "tags": "1110110010101001010011110011100110001110111001110010000001111010000001102221222211111211211112222121222122122211211222111121112111222122112121211111111111111111111", "positions_angstrom": [[8.697, 8.174, 11.205], [8.364, 4.076, 12.441], [9.327, 7.62, 9.823], [8.092, 8.083, 7.526], [0.286, 3.082, 8.758], [7.332, 7.509, 11.761], [3.524, 4.917, 7.551], [3.116, 3.634, 6.607], [5.69, 5.762, 12.713], [4.098, 6.416, 5.06], [1.709, 3.955, 11.303], [0.769, 2.7, 5.63], [0.1, 8.199, 13.672], [2.774, 8.664, 6.03], [2.64, 6.227, 7.193], [7.334, 1.159, 9.667], [5.498, 5.743, 5.692], [0.659, 4.653, 9.066], [1.29, 6.825, 5.104], [4.812, 10.078, 5.624], [6.292, 0.343, 12.266], [1.892, 5.028, 10.052], [9.94, 7.895, 12.228], [3.221, 1.199, 10.236], [6.309, 0.128, 5.818], [5.06, 5.32, 7.198], [3.926, 5.008, 16.716], [2.048, 6.51, 10.597], [3.266, 4.633, 9.168], [6.863, 2.955, 7.261], [2.055, 2.389, 6.587], [4.977, 1.837, 8.687], [5.992, 4.764, 15.407], [10.346, 6.828, 7.445], [1.585, 2.335, 8.145], [8.13, 5.674, 8.539], [1.281, 1.593, 12.348], [6.815, 0.039, 10.723], [5.464, 1.003, 14.797], [6.619, 6.899, 5.636], [0.524, 2.795, 11.603], [10.404, 2.383, 10.154], [6.072, 5.898, 10.143], [3.594, 10.123, 8.059], [2.75, 7.057, 5.799], [8.382, 4.893, 11.042], [6.706, 3.507, 9.557], [5.392, 10.062, 10.008], [6.418, 1.572, 5.059], [9.166, 7.465, 5.204], [8.18, 9.682, 10.929], [3.431, 10.082, 6.452], [10.021, 4.987, 5.693], [7.791, 7.989, 5.918], [2.642, 0.963, 6.089], [6.151, 4.342, 5.084], [6.517, 0.387, 7.403], [4.258, 5.483, 15.152], [2.262, 9.397, 11.292], [4.259, 0.481, 9.247], [5.1, 0.297, 13.396], [9.66, 3.036, 7.614], [7.342, 4.93, 9.747], [9.029, 7.041, 8.365], [10.364, 6.546, 5.834], [6.956, 3.012, 5.628], [6.589, 1.735, 8.288], [8.534, 3.008, 5.232], [9.867, 3.431, 6.039], [9.79, 3.293, 12.53], [5.906, 6.765, 11.507], [7.341, 9.453, 5.365], [6.074, 7.373, 22.609], [8.466, 9.122, 20.602], [3.267, 0.372, 22.556], [5.787, 3.944, 17.306], [5.745, 2.123, 20.798], [9.883, 0.369, 21.087], [6.074, 0.373, 22.609], [3.217, 9.124, 20.599], [0.546, 0.298, 17.365], [7.998, 7.368, 15.583], [1.854, 3.714, 18.607], [3.092, 2.085, 18.446], [0.41, 3.667, 17.146], [7.218, 9.122, 22.186], [1.933, 0.292, 18.796], [8.286, 2.131, 18.433], [4.632, 7.373, 21.082], [2.072, 9.303, 16.646], [3.315, 9.281, 18.347], [6.987, 2.347, 16.8], [6.619, 5.906, 17.562], [5.745, 5.622, 20.797], [3.216, 2.124, 20.6], [0.825, 0.369, 22.612], [3.216, 5.626, 20.6], [4.451, 9.344, 13.79], [8.515, 3.873, 22.561], [8.394, 5.555, 18.475], [1.97, 5.62, 22.187], [6.074, 3.874, 22.611], [0.495, 9.121, 20.799], [4.889, 7.037, 15.273], [7.219, 5.622, 22.187], [1.97, 2.12, 22.187], [4.386, 3.907, 18.948], [7.219, 2.121, 22.187], [0.824, 3.87, 22.615], [3.265, 3.872, 22.555], [2.764, 6.359, 14.831], [3.788, 7.342, 18.738], [8.466, 2.124, 20.603], [6.23, 7.741, 16.619], [7.067, 9.626, 16.013], [3.266, 7.373, 22.558], [9.882, 7.37, 21.087], [4.633, 3.873, 21.083], [4.494, 0.392, 18.807], [9.692, 3.912, 18.909], [7.184, 3.833, 18.801], [2.945, 5.476, 18.445], [0.494, 5.62, 20.8], [7.213, 0.421, 18.397], [1.029, 4.135, 15.292], [9.256, 5.065, 16.621], [0.494, 2.121, 20.802], [5.829, 0.655, 16.791], [1.372, 5.89, 17.259], [1.737, 1.899, 16.805], [0.826, 7.37, 22.612], [1.971, 9.119, 22.186], [9.882, 3.87, 21.088], [9.617, 9.372, 16.927], [8.515, 7.373, 22.562], [8.515, 0.371, 22.56], [6.711, 8.265, 18.432], [8.393, 9.198, 18.588], [4.634, 0.374, 21.084], [3.273, 8.441, 15.055], [5.744, 9.123, 20.796], [9.742, 0.381, 19.002], [8.466, 5.624, 20.602], [9.358, 7.331, 18.947], [2.752, 2.451, 14.6], [9.687, 9.382, 14.251], [3.825, 1.122, 12.785], [10.431, 6.762, 14.627], [8.246, 5.039, 13.766], [4.766, 3.257, 10.842], [9.757, 1.972, 17.015], [1.245, 5.845, 15.484], [2.936, 7.888, 11.105], [6.93, 3.286, 12.644], [4.593, 7.667, 11.346], [8.862, 5.91, 15.117], [4.423, 2.238, 16.94], [4.611, 9.22, 16.707], [4.16, 4.284, 14.008], [8.622, 9.05, 15.519], [6.091, 4.423, 13.704], [2.534, 0.531, 11.68], [1.662, 8.532, 13.83]]}, "run_times": ["melt and quench of 2 cells with the learned potential PET-MAD, 64 runs (163 atoms): 3,071 to 5,896 s each on 4 vCPUs (AMD EPYC, Intel Xeon).", "r²SCAN relaxation, 128 runs (163 atoms): 116 to 960 s each on 16 vCPUs (AMD EPYC, Intel Xeon).", "HSE06 single point, 4 runs (163 atoms): 497 to 855 s each on 16 vCPUs (AMD EPYC, Intel Xeon)."]}